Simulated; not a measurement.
{"formula": "Y4GaAl12", "space_group": "Im-3m", "property": "orbital make-up of the electronic states", "method": {"name": "r²SCAN, with Löwdin's projections of the states", "program": "our DFT code", "known_error": "In our tests on 61 crystals, our DFT code and VASP agreed within 0.05 eV on a centre and 1 point on a share nine times in ten, but another choice of orbitals often changes a share by 10 to 60% of itself, and typically moves a centre by 0.1 eV, or by 0.3 for an early metal's d and 0.7 for a metal's p."}, "notes": ["Our DFT code projects the states on free atoms' orbitals, made orthogonal by Löwdin's method, and our own script averages over energy, so counts and shares are approximate.", "A shell's centre is the mean energy of the middle 80% of its filled states, over all its element's atoms, and its marks are the means around their 10% and 90% points. Its count includes its share of the bonds, so a formally empty shell has one too.", "Energies are from the Fermi level, and states are counted down to −17 eV. A shell may have gaps between its marks, so its centre is a mean and needn't be a level. Weight in a distant band can pull a mark far out, and the centre too.", "Densities of states are of both spins, and are converged to about 5%, except beside narrow peaks and in dips. Those at the Fermi level are averaged over about 0.1 eV, so beside a steep edge they take in its tail.", "The rest of the states lies in shells that aren't named, such as most elements' outer s, or in no orbital, as between the atoms. Most metals' empty p shells aren't projected on, so their neighbours' counts and shares take in part of that weight.", "The d shell of Y is wide enough to take in part of the neighbours' states, so its weight in the filled states and at the Fermi level can be too high."], "values": {"filled_shells": {"Y 4d": {"electrons_per_atom": 2.4, "centre_eV": -2.42, "lower_mark_eV": -5.9, "upper_mark_eV": -0.4}, "Ga 4s": {"electrons_per_atom": 1.0, "centre_eV": -7.24, "lower_mark_eV": -9.3, "upper_mark_eV": -2.5}, "Ga 4p": {"electrons_per_atom": 2.3, "centre_eV": -3.78, "lower_mark_eV": -6.5, "upper_mark_eV": -1.5}, "Al 3p": {"electrons_per_atom": 2.1, "centre_eV": -3.5, "lower_mark_eV": -7.7, "upper_mark_eV": -0.9}}, "states_at_the_fermi_level_per_eV_per_atom": 0.38, "mean_states_per_eV_per_atom_in_ranges_from_the_fermi_level": {"−1.5 to 0 eV": 0.35, "−0.3 to 0 eV": 0.47, "0 to 0.3 eV": 0.44, "0 to 1.5 eV": 0.42}, "shares_at_the_fermi_level_percent": {"Al 3p": 44, "Y 4d": 31, "Ga 4s": 2, "Ga 4p": 1, "the rest": 23}, "states_at_the_fermi_level_per_eV_per_atom_of_its_element": {"Y 4d": 0.5, "Ga 4s": 0.11, "Ga 4p": 0.053, "Al 3p": 0.24}}, "structure": {"cell": {"a": 8.713}, "sites": [["Y", "8c", 0.25, 0.25, 0.25], ["Ga", "2a", 0, 0, 0], ["Al", "12d", 0.25, 0, 0.5], ["Al", "12e", 0.3125, 0, 0]], "relaxed_in": "r²SCAN", "starting_structure": "a calculated one from the Alexandria database"}, "ground_state": {"method": "r²SCAN", "program": "our DFT code", "energy_above_hull_meV_per_atom": 75, "magnetic_order": "none"}, "notes_on_the_results": {"notes": ["Within 1.5 eV of the Fermi level the density of states, per eV and atom and averaged over about 0.1 eV, is highest (0.54) at +0.60 eV. It stays above half of that from −0.42 to +0.97 eV. Within 1.5 eV of the Fermi level it is lowest (0.19) at −0.80 eV."]}, "run_times": {"this_property": ["Our DFT code, r²SCAN single point with density of states (17 atoms, 6×6×6 k-mesh, 11×11×11 k-mesh for the density of states): 12 s on 16 vCPUs (AMD EPYC)."]}}